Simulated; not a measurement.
{"material": "WSTe on MoSSe", "family": "stacked monolayers of transition-metal dichalcogenides", "design": {"first": "MoSSe", "second": "WSTe"}, "what": "The band offsets of one monolayer on another. The barrier for an electron is the second sheet's conduction edge less the first's, and for a hole the first's valence edge less the second's. Where a sheet's two faces are of different elements, the one named last faces the other sheet. A polar sheet's free structure may be given either way up. No sheet's stability was tested. Structures are Cartesian, in Å.", "method": "Each free sheet is relaxed in r²SCAN+rVV10 within its structure type, after a rough relaxation in PBEsol. Its band edges against the vacuum are HSE06's, with r²SCAN's shift by spin–orbit coupling. A slightly strained common cell, relaxed in r²SCAN+rVV10, adds the dipole that joining makes. It stands for a twisted or incommensurate stack, on which the spacing and binding depend. The sheets' mixing of states and screening of each other are left out, as are excitons, and an alloy is one ordered cell. All is in VASP, without spin polarisation.", "check_against_measurements": {"summary": "Five measured barriers for electrons, all between dichalcogenides of Mo, W or Pt, were missed by 0.07 eV on average, and the difference between two that share a sheet by 0.13 eV, against 0.29 for predicting no change. Three are differences of excitons' energies that neglect their binding, so are probably too small (Baranowski 2017, Catanzaro 2023, Zhao 2024), one is converted from a valence offset (Li 2021, with Goryca 2019's gaps), and the only one from tunnelling spectra was missed by 0.26 eV (Zhang 2025). No polar sheet, no sheet of Zr, Hf or Pd, and no gap or binding energy was checked.", "properties": {"barrier for electrons": {"bar": "missed, with only five measured junctions and four independent changes, where it asks for six of each (their error in a change was 0.13 eV, against 0.29 for predicting none)", "least_change_taken_as_resolved": "0.3 eV"}}, "failed": {"barrier for holes": "an error in a change of 1.12 eV, against a bar of 0.35 and 1.07 for predicting no change, mostly through three doubtful measurements among nine"}}, "first": {"name": "MoSSe", "formula": "MoSeS", "structure_type": "trigonal prisms, like MoS₂", "edges_against_the_facing_vacuum_eV": {"r2SCAN": {"valence": -5.475, "conduction": -3.816}, "HSE06": {"valence": -5.696, "conduction": -3.662}, "HSE06_with_spin_orbit_shift": {"valence": -5.606, "conduction": -3.668}}, "edges_in_this_cell's_zone": ["K", "K"], "gap_eV": 1.938, "least_direct_gap_eV": 1.938, "vacuum_rise_from_far_to_facing_side_eV": -0.748, "before_relaxing": {"symbols": ["S", "Mo", "Se"], "cell": [[3.1571, 0.0, 0.0], [-1.57855, 2.734129, 0.0], [0.0, 0.0, 17.374148]], "positions": [[-0.0, 1.822753, 7.0], [0.0, 0.0, 8.576602], [-0.0, 1.822753, 10.374148]]}, "relaxed": {"symbols": ["S", "Mo", "Se"], "cell": [[3.239897, 0.0, 0.0], [-1.619949, 2.805833, 0.0], [0.0, 0.0, 17.215508]], "positions": [[-0.0, 1.870555, 7.0], [-0.0, 0.0, 8.522285], [-0.0, 1.870555, 10.215508]]}}, "second": {"name": "WSTe", "formula": "WTeS", "structure_type": "trigonal prisms, like MoS₂", "edges_against_the_facing_vacuum_eV": {"r2SCAN": {"valence": -4.419, "conduction": -3.064}, "HSE06": {"valence": -4.64, "conduction": -2.903}, "HSE06_with_spin_orbit_shift": {"valence": -4.597, "conduction": -2.948}}, "edges_in_this_cell's_zone": ["0.06 Å⁻¹ from Γ", "K"], "gap_eV": 1.649, "least_direct_gap_eV": 1.746, "vacuum_rise_from_far_to_facing_side_eV": -1.481, "before_relaxing": {"symbols": ["S", "W", "Te"], "cell": [[3.1702, 0.0, 0.0], [-1.5851, 2.745474, 0.0], [0.0, 0.0, 17.635568]], "positions": [[0.0, 1.830316, 7.0], [0.0, 0.0, 8.583144], [0.0, 1.830316, 10.635568]]}, "relaxed": {"symbols": ["S", "W", "Te"], "cell": [[3.349885, 0.0, 0.0], [-1.674943, 2.901086, 0.0], [0.0, 0.0, 17.371237]], "positions": [[-0.0, 1.934057, 7.0], [-0.0, 0.0, 8.476005], [-0.0, 1.934057, 10.371237]]}}, "alignment": "type II, with electrons in MoSSe and holes in WSTe, 1.05 eV apart", "barriers_from_first_into_second_eV": {"electron": 0.604, "hole": -0.893}, "stack": {"principal_strains": [[0.0171, 0.0171], [-0.0163, -0.0163]], "spacing_A": 3.754, "rigid_binding_meV_per_A2": 18.34, "rise_of_second_sheet_by_the_dipole_eV": -0.116, "before_relaxing": {"symbols": ["S", "Mo", "Se", "S", "Mo", "Se", "S", "Mo", "Se", "S", "Mo", "Se", "S", "Mo", "Se", "S", "Mo", "Se", "S", "Mo", "Se", "S", "W", "Te", "S", "W", "Te", "S", "W", "Te", "S", "W", "Te", "S", "W", "Te", "S", "W", "Te", "S", "W", "Te"], "cell": [[8.718676, 0.0, 0.0], [-4.359337, 7.550596, 0.0], [0.0, 0.0, 24.015745]], "positions": [[3.736576, 0.719105, 7.0], [5.604863, 1.078657, 8.522285], [3.736576, 0.719105, 10.215508], [3.113814, 3.955075, 7.0], [4.982101, 4.314626, 8.522285], [3.113814, 3.955075, 10.215508], [0.622763, 1.797761, 7.0], [2.491051, 2.157313, 8.522285], [0.622763, 1.797761, 10.215508], [2.491052, 7.191044, 7.0], [0.0, 0.0, 8.522285], [2.491052, 7.191044, 10.215508], [1e-06, 5.033731, 7.0], [1.868289, 5.393283, 8.522285], [1e-06, 5.033731, 10.215508], [6.227626, 2.876418, 7.0], [-0.622762, 3.23597, 8.522285], [6.227626, 2.876418, 10.215508], [-3.113812, 6.112388, 7.0], [-1.245524, 6.471939, 8.522285], [-3.113812, 6.112388, 10.215508], [5.292101, 0.889105, 17.015745], [6.537626, 2.327313, 15.53974], [5.292101, 0.889105, 13.644508], [2.801051, 3.046418, 17.015745], [4.046576, 4.484626, 15.53974], [2.801051, 3.046418, 13.644508], [-2.181049, 7.361044, 17.015745], [3.423813, 1.248657, 15.53974], [-2.181049, 7.361044, 13.644508], [0.310001, 5.203731, 17.015745], [1.555526, 6.641939, 15.53974], [0.310001, 5.203731, 13.644508], [-0.312762, 1.967761, 17.015745], [0.932763, 3.40597, 15.53974], [-0.312762, 1.967761, 13.644508], [3.423814, 6.282388, 17.015745], [0.31, 0.17, 15.53974], [3.423814, 6.282388, 13.644508], [5.914864, 4.125075, 17.015745], [-1.558287, 5.563283, 15.53974], [5.914864, 4.125075, 13.644508]]}, "relaxed": {"symbols": ["S", "Mo", "Se", "S", "Mo", "Se", "S", "Mo", "Se", "S", "Mo", "Se", "S", "Mo", "Se", "S", "Mo", "Se", "S", "Mo", "Se", "S", "W", "Te", "S", "W", "Te", "S", "W", "Te", "S", "W", "Te", "S", "W", "Te", "S", "W", "Te", "S", "W", "Te"], "cell": [[8.718676, 0.0, 0.0], [-4.359337, 7.550596, 0.0], [0.0, 0.0, 24.351387]], "positions": [[3.735959, 0.718998, 7.00119], [5.604147, 1.07841, 8.506411], [3.735938, 0.720089, 10.184649], [3.113968, 3.955607, 7.000974], [4.982869, 4.314408, 8.506846], [3.115205, 3.957829, 10.181354], [0.623098, 1.797684, 7.000937], [2.491713, 2.158041, 8.506415], [0.626077, 1.798014, 10.180888], [2.49081, 7.191143, 7.001079], [-0.000117, -0.000334, 8.50757], [2.488118, 7.192682, 10.183166], [-0.000161, 5.033711, 7.0], [1.868107, 5.393789, 8.506136], [-0.001929, 5.032653, 10.176889], [6.22793, 2.876125, 7.001152], [-0.622726, 3.234996, 8.505962], [6.228339, 2.873243, 10.183864], [-3.113993, 6.112098, 7.001035], [-1.246401, 6.472302, 8.506628], [-3.114226, 6.110797, 10.183672], [5.291964, 0.889281, 17.350766], [6.536683, 2.327803, 15.855687], [5.29314, 0.889618, 13.933547], [2.80133, 3.046057, 17.351159], [4.046349, 4.484261, 15.855873], [2.800158, 3.04304, 13.937006], [-2.181268, 7.361523, 17.351195], [3.424324, 1.247894, 15.856093], [-2.18015, 7.361966, 13.934979], [0.309924, 5.203803, 17.351387], [1.557103, 6.642287, 15.856251], [0.311967, 5.204767, 13.940811], [-0.312747, 1.968215, 17.349891], [0.932553, 3.405426, 15.856471], [-0.31607, 1.968696, 13.937533], [3.424335, 6.282239, 17.350976], [0.310135, 0.169815, 15.855324], [3.424778, 6.280723, 13.935373], [5.915657, 4.125082, 17.350828], [-1.558706, 5.564366, 15.855943], [5.91393, 4.126515, 13.935375]]}}, "run_times": ["r²SCAN+rVV10 relaxation of a free sheet in VASP, on 10×10 k-points, 2 runs (3 atoms): 247 to 259 s each on 16 vCPUs (AMD EPYC, Intel Xeon).", "r²SCAN and HSE06 bands of a free sheet in VASP, on 18×18 k-points, 2 runs (3 atoms): 279 to 421 s each on 16 vCPUs (AMD EPYC, Intel Xeon).", "r²SCAN bands of a free sheet with spin–orbit coupling in VASP, on 36×36 k-points, 2 runs (3 atoms): 406 to 435 s each on 16 vCPUs (Intel Xeon).", "r²SCAN+rVV10 search for the stack's spacing in VASP, on 3×3 k-points (42 atoms): 3,155 s on 16 vCPUs (AMD EPYC).", "r²SCAN+rVV10 relaxation of the stack in VASP, on 3×3 k-points (42 atoms): 892 s on 16 vCPUs (AMD EPYC).", "r²SCAN+rVV10 energy and dipole of the stack in VASP, on 3×3 k-points (42 atoms): 705 s on 16 vCPUs (AMD EPYC).", "r²SCAN+rVV10 energy and dipole of the stack's lower sheet in VASP, on 3×3 k-points (21 atoms): 270 s on 16 vCPUs (AMD EPYC).", "r²SCAN+rVV10 energy and dipole of the stack's upper sheet in VASP, on 3×3 k-points (21 atoms): 400 s on 16 vCPUs (AMD EPYC)."]}